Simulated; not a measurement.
{"formula": "La4PSe3", "space_group": "I4/mmm", "property": "Bader charges", "method": {"name": "r²SCAN+rVV10, with Bader's analysis of the density", "program": "our DFT code", "known_error": "In our tests on over 100 crystals, our DFT code's and VASP's mean charges of an element differed by 0.01 e in the median, and by about 0.3 e at most, in perchlorates, where our DFT code's match a calculation with all the electrons."}, "notes": ["A Bader charge is not an oxidation state: in a salt it's usually smaller, and in an alloy it also counts how the atoms share the space.", "Our own script averages the atoms' charges, and gives any maximum of the density on a bond between two like atoms of a non-metal or metalloid to those atoms.", "Electrons between the atoms, as in an electride, count as an atom's unless the density has a maximum there."], "values": {"mean_charges_e": {"La": 1.59, "P": -1.89, "Se": -1.48}, "mean_basin_volumes_Å3": {"La": 23.1, "P": 33.2, "Se": 32.6}}, "structure": {"cell": {"a": 6.069, "c": 12.139}, "sites": [["La", "4c", 0, 0.5, 0], ["La", "4e", 0, 0, 0.2412], ["P", "2a", 0, 0, 0], ["Se", "2b", 0, 0, 0.5], ["Se", "4d", 0, 0.5, 0.25]], "relaxed_in": "r²SCAN+rVV10", "starting_structure": "a calculated one, made by putting other elements into a structure from the Materials Project or the Crystallography Open Database and relaxing it with the learned potential PET-OMat"}, "ground_state": {"method": "r²SCAN+rVV10", "program": "our DFT code", "energy_above_hull_meV_per_atom": 11, "magnetic_order": "none"}, "notes_on_the_results": {"notes": ["The remaining notes are on the crystal's structure and ground state.", "Another structure of this formula, one from OQMD in space group Cmmm, lies 9 meV per atom below the crystal."]}, "run_times": {"this_property": ["Our DFT code, r²SCAN+rVV10 single point with Bader charges (8 atoms, 392 k-points): 27 s on 4 vCPUs (AMD EPYC)."]}}